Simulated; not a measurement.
{"formula": "La3Ti2O7", "space_group": "Fmmm", "property": "magnetic ground state among collinear orders", "method": {"name": "r²SCAN+U (U = 1.4 eV on Ti)", "program": "dft", "known_error": "On oxides and halides with a U in our tests, it told rightly whether a magnet has a net moment or is an antiferromagnet in 158 of 184, missed measured ordered moments by 0.3 μB on average, and gave an order to 10 of 11 that really have none. Its competing phases and elements may have used one too. Put on one zero, their energies agreed within 0.13 meV per atom in nine of ten, but about one magnetic run in fifty ended in another state."}, "notes": ["The moments are spins alone, and a site's is that within a sphere whose radius is about 0.4 of its atom's shortest bond.", "A U can give moments to a compound with one d electron that really has none, as it does the metal SrVO₃, and VO₂, whose ions really pair.", "With a U, an order of the d orbitals can distort a crystal far more than it really does."], "caution": "Some of these results are doubtful; see the notes after them.", "values": {"magnetic_order": "antiferromagnetic", "kind_of_order_is_decided_in_this_method": true, "net_moment_μB_per_formula_unit": 0.0, "site_moments_μB": {"Ti": [0.58, -0.58]}, "list_of_orders": [{"order": "the ground state's order (spins opposed in all of the Ti–Ti pairs at 3.95 Å, all at 4.05 Å and all at 6.82 Å)", "energy_meV_per_magnetic_atom": -28}, {"order": "spins opposed in all of the Ti–Ti pairs at 3.95 Å, all at 4.05 Å and none at 6.82 Å", "energy_meV_per_magnetic_atom": -25}, {"order": "spins opposed in none of the Ti–Ti pairs at 3.95 Å, all at 4.05 Å and none at 6.82 Å", "energy_meV_per_magnetic_atom": -16.7}, {"order": "spins opposed in none of the Ti–Ti pairs at 3.95 Å, all at 4.05 Å and all at 6.82 Å", "energy_meV_per_magnetic_atom": -15.9}, {"order": "parallel spins", "energy_meV_per_magnetic_atom": 0}]}, "structure": {"cell": {"a": 5.434, "b": 5.735, "c": 20.561}, "sites": [["La", "4a", 0, 0, 0], ["La", "8i", 0, 0, 0.1843], ["Ti", "8i", 0, 0, 0.4021], ["O", "4b", 0, 0, 0.5], ["O", "8i", 0, 0, 0.2973], ["O", "16j", 0.25, 0.25, 0.0977]], "relaxed_in": "r²SCAN+U (U = 1.4 eV on Ti)", "starting_structure": "a calculated one from the Alexandria database"}, "ground_state": {"method": "r²SCAN+U", "program": "dft", "energy_above_hull_meV_per_atom": 104}, "notes_on_the_results": {"notes": ["By their coarse meshes of k-points, the list's energies can be several meV off.", "The crystal's relaxation began in space group I4/mmm with 12 atoms in the primitive cell, and didn't keep that symmetry.", "The lowest calculated mixture of competing phases rests on the fitted energy of Ti, with which that metal's compounds are usually off by 0.1 eV for each of its atoms, and seldom by over 0.3. Alloys and other metal-rich compounds of Ti are left out in r²SCAN+U, and one of them might lower the mixture.", "Spins are opposed in all of the Ti–Ti pairs at 3.95 Å and in all at 4.03 Å. The spins form alternating (012) layers, 2.5 Å apart. In the usual tetragonal axes of the undistorted crystal, they are (114) layers. The pairs that O bridges at over 140° are Ti–O–Ti at 3.95 Å (180°) and 4.03 Å (180°), all opposed.", "This is the lowest state found from 11 collinear starts. The list's distances and energies, per Ti, are from rougher runs with fewer k-points, on the structure relaxed from parallel spins. With the two compared states relaxed and with the full k-points, this state lies 31 meV per Ti below parallel spins. The list leaves out further states, from −15.3 up.", "The electrons with a U may settle in several states, and this is the lowest that a search found in this cell. The orbitals with a U have less symmetry than the starting structure, and the atoms were free to follow. A run that starts from free atoms' orbitals, with high parallel spins, ends instead in another metallic state. That lies 2 meV per atom above the lowest state that a search of the orbitals finds, with both on a starting guess that a learned potential had relaxed and DFT hadn't.", "The crystal comes out as a metal with its U, which suits insulators: a U favours moments, and an order of charges or orbitals that would open a gap can be missed."]}}